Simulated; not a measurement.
{"title": "H₂S(g) → SH* + H*, at the two atoms of one dimer (bare Ge and bare Ge) on Ge(001)-2×1", "sort": "dissociative adsorption", "process": "epitaxy on Ge from the vapour, or its doping, pretreatment or contamination", "equation": "H₂S(g) → SH* + H*", "surface": "Ge(001)-2×1: rows of dimers, eight to a cell. It is clean. The site is the two atoms of one dimer (Ge and Ge), which are bare. In the equation, * marks a group on the surface.", "molecules": ["hydrogen sulfide"], "series": [{"series": "dissociative adsorption, as the reaction changes (crystal: Ge; face: (001)-2×1; cover of the other sites: none; at the two atoms of one dimer (bare Ge and bare Ge))", "what_changes": "the reaction", "here": "H₂S(g) → SH* + H*"}, {"series": "dissociative adsorption, as the crystal changes (reaction: H₂S(g) → SH* + H*; face: (001)-2×1; cover of the other sites: none; site: the two atoms of one dimer)", "what_changes": "the crystal", "here": "Ge, at the two atoms of one dimer (bare Ge and bare Ge)"}, {"series": "dissociative adsorption, as the face changes (reaction: H₂S(g) → SH* + H*; crystal: Ge; cover of the other sites: none)", "what_changes": "the face", "here": "(001)-2×1, at the two atoms of one dimer (bare Ge and bare Ge)"}, {"series": "dissociative adsorption, as the cover of the other sites changes (reaction: H₂S(g) → SH* + H*; crystal: Ge; face: (001)-2×1; at the two atoms of one dimer (bare Ge and bare Ge))", "what_changes": "the cover of the other sites", "here": "none"}, {"series": "dissociative adsorption, as the site changes (reaction: H₂S(g) → SH* + H*; crystal: Ge; face: (001)-2×1; cover of the other sites: none)", "what_changes": "the site", "here": "at the two atoms of one dimer (bare Ge and bare Ge)"}], "method": {"slab": "The slab has 7 atomic layers, and was built at the bulk's r²SCAN+rVV10 lattice constants. Its lowest two layers are held, as is the underside's ending of H. The top's reconstruction and cover were chosen, and weren't tested against others. For this record DFT relaxed all but the 64 held atoms of the slab's 144 (Ge₁₁₂H₃₂), in a periodic cell of 16.00 by 16.00 Å at 90° (2.56 nm²) that is 25 Å high.", "dft": "Plane-wave PAW DFT in our DFT code, with a cutoff of 510 eV (around which the plane waves fade out), the single k-point (0.25, 0.25), Gaussian smearing of 0.02 eV and a dipole correction. Each gas is one molecule in a box, at the same cutoff. Structures were converged on r²SCAN+rVV10's own forces, to 0.03 eV/Å unless a doubt says otherwise, by our optimiser, in which a learned potential only chooses the next point. Each energy is then a single point with a search for lower electronic states, magnetic ones included. The values in HSE06-D3(BJ), rev-vdW-DF2 and RPBE are such single points on r²SCAN+rVV10's structures, and not those methods' own minima or saddles. RPBE has no dispersion term, so can put a state that dispersion binds, as it does a large adsorbed molecule, far too high.", "search": "Paths were searched with the potential PET-MAD (PET-MAD-S 1.6, learned from r²SCAN without spin), with D3(BJ) added. From 2 choices of reacting atoms it relaxed 205 poses with the bonds half made, tried to climb from 17 of them to saddles, and drove the bonds from 20 other starts, and found 35 paths, repeats included. Some of those tries were on this slab with its other bare atoms of group IV capped by H, since the potential can let them catch the fragments. A saddle from there was only a first guess on the bare slab. 2 of the lowest paths were then tried in DFT. The record gives one that runs downhill from the gas if there is one, and otherwise the lowest, preferring those without side reactions. Each saddle has a negative curvature in DFT, and was followed down on both sides. A lower path, or another reaction altogether, may exist. Any barrier between the gas and the path's start wasn't searched for in DFT.", "zero_point_terms": "They are harmonic, from the vibrations of 9 atoms at and around the reacting bonds, with all the others held. Each is for r²SCAN+rVV10's own states, and needn't suit a method whose value is between others. ", "warnings": "The optimiser's points go through the program's interface for dynamics, which can warn of a trajectory's energy whenever the search jumps to an unrelated structure. A real change of electronic state at a given structure shows against its single point, and is then listed as a doubt."}, "known_errors": ["This sort of step missed our check against measurements. Against 3 measured activation energies of hydrides' and HCl's sticking on Si(001) and Ge(001), with zero-point terms added and the lowest of our mechanisms for each, r²SCAN+rVV10 was off by 0.33 eV on average (98% of their mean size), and too low in each. On the same structures the error was 0.26 eV (77%) in HSE06-D3(BJ), 0.21 eV (62%) in rev-vdW-DF2, 0.19 eV (57%) in RPBE. An apparent activation energy of sticking is only a rough measure of the saddle's energy from the gas.", "In 94 random steps of this kind, a second search with two to four times the tries found a path more than 0.1 eV lower, or one with no barrier, in 6, where barriers averaged 1.0 eV. Six slower ones hadn't ended, and neither search can find a mechanism that wasn't among its routes.", "On our structures, mostly of non-metals, VASP's single points repeated 133 of r²SCAN+rVV10's barriers to 0.008 eV on average (1% of their mean size), and 159 reaction energies to 0.012 eV (1%). A finer k-mesh moved such values by under 0.01 eV on average (under 1%), and by 0.17 eV at most.", "Energies are electronic ones, extrapolated to no smearing, with no zero-point, thermal or entropy terms and no spin–orbit coupling. They hold for this slab and coverage, and the slab's size wasn't varied for this case."], "reacting_bonds": {"site_and_mechanism": "SH goes to a surface Ge atom and H to the other", "bonds_to_form": ["S145–Ge11", "H146–Ge12"], "bonds_to_break": ["S145–H146"]}, "outcome": "One saddle was found on the path.", "values": [{"quantity": "barrier", "definition": "The energy of the saddle less that of the adsorbed complex. The path itself starts 0.04 eV above the latter, and no barrier between those two was calculated.", "eV": {"r²SCAN+rVV10": 0.32, "HSE06-D3(BJ)": 0.42, "rev-vdW-DF2": 0.38, "RPBE": 0.38}, "agreement": "The slab's 3 methods with dispersion span 0.10 eV, or 31% of r²SCAN+rVV10's value.", "zero_point_term_to_add_eV": {"r²SCAN+rVV10": -0.1}}, {"quantity": "saddle's energy from the gas", "definition": "The energy of the saddle less that of the reactants apart. It's negative where the saddle lies below the gas's level.", "eV": {"r²SCAN+rVV10": -0.47, "HSE06-D3(BJ)": -0.41, "rev-vdW-DF2": -0.29, "RPBE": 0.12}, "agreement": "The slab's 3 methods with dispersion agree on the sign, and span 0.18 eV, or 38% of r²SCAN+rVV10's value. RPBE, without dispersion, has the opposite sign to r²SCAN+rVV10.", "zero_point_term_to_add_eV": {"r²SCAN+rVV10": -0.02}}, {"quantity": "reverse barrier", "definition": "The energy of the saddle less that of the path's end.", "eV": {"r²SCAN+rVV10": 1.26, "HSE06-D3(BJ)": 1.32, "rev-vdW-DF2": 1.09, "RPBE": 1.14}, "agreement": "The slab's 3 methods with dispersion span 0.23 eV, or 18% of r²SCAN+rVV10's value.", "zero_point_term_to_add_eV": {"r²SCAN+rVV10": -0.07}}, {"quantity": "adsorption energy", "definition": "The energy of the adsorbed complex less that of the reactants apart. It's negative where the gas binds, before it reacts. Only places near the reacting sites were searched.", "eV": {"r²SCAN+rVV10": -0.79, "HSE06-D3(BJ)": -0.83, "rev-vdW-DF2": -0.66, "RPBE": -0.26}, "agreement": "The slab's 3 methods with dispersion agree on the sign, and span 0.17 eV, or 22% of r²SCAN+rVV10's value. RPBE, without dispersion, has the same sign as r²SCAN+rVV10.", "zero_point_term_to_add_eV": {"r²SCAN+rVV10": 0.08}}, {"quantity": "reaction energy", "definition": "The energy of the path's end less that of the reactants apart. It's negative where the step releases energy. The product is the minimum in which this path ends, and may not be the lowest.", "eV": {"r²SCAN+rVV10": -1.73, "HSE06-D3(BJ)": -1.73, "rev-vdW-DF2": -1.37, "RPBE": -1.02}, "agreement": "The slab's 3 methods with dispersion agree on the sign, and span 0.36 eV, or 21% of r²SCAN+rVV10's value. RPBE, without dispersion, has the same sign as r²SCAN+rVV10.", "zero_point_term_to_add_eV": {"r²SCAN+rVV10": 0.05}}], "rate_constants": {"about": "log₁₀ of rates in s⁻¹ over one saddle at one site, by harmonic transition-state theory. Each takes its method's energies, and r²SCAN+rVV10's quantum vibrations of the atoms that the zero-point terms cover, with those under 50 cm⁻¹ raised to that. The spread is that of the methods with dispersion. It isn't the whole error, since tunnelling, other paths, anharmonic motion and the other atoms' entropy are left out. None is given where a barrier is too low for the theory, or from a molecule that the method binds by under 3kT. They haven't been checked against measurements, and aren't rates of growth or etching.", "tables": [{"of": "From the gas over the saddle. It's for a free site and an ideal gas at 1 Torr, and holds while adsorbed molecules mostly desorb again. None is given where they would mostly fill the site.", "rates": [{"celsius": 300, "log10_per_second": {"r²SCAN+rVV10": null, "HSE06-D3(BJ)": null, "rev-vdW-DF2": 4.5, "RPBE": 0.9}}, {"celsius": 400, "log10_per_second": {"r²SCAN+rVV10": null, "HSE06-D3(BJ)": null, "rev-vdW-DF2": 4.1, "RPBE": 1.1}}, {"celsius": 500, "log10_per_second": {"r²SCAN+rVV10": null, "HSE06-D3(BJ)": 4.7, "rev-vdW-DF2": 3.9, "RPBE": 1.2}}]}, {"of": "From the adsorbed complex over the saddle. The molecule can desorb instead, so this doesn't rank gases by how readily they react. ", "rates": [{"celsius": 300, "log10_per_second": {"r²SCAN+rVV10": 10.1, "HSE06-D3(BJ)": 9.2, "rev-vdW-DF2": 9.6, "RPBE": 9.5}, "spread_in_decades": 0.9}, {"celsius": 400, "log10_per_second": {"r²SCAN+rVV10": 10.4, "HSE06-D3(BJ)": 9.6, "rev-vdW-DF2": 9.9, "RPBE": 9.9}, "spread_in_decades": 0.8}, {"celsius": 500, "log10_per_second": {"r²SCAN+rVV10": 10.6, "HSE06-D3(BJ)": 10.0, "rev-vdW-DF2": 10.2, "RPBE": null}, "spread_in_decades": 0.6}]}, {"of": "Backwards from the path's end over the saddle.", "rates": [{"celsius": 300, "log10_per_second": {"r²SCAN+rVV10": 2.1, "HSE06-D3(BJ)": 1.7, "rev-vdW-DF2": 3.7, "RPBE": 3.2}, "spread_in_decades": 2.0}, {"celsius": 400, "log10_per_second": {"r²SCAN+rVV10": 3.7, "HSE06-D3(BJ)": 3.3, "rev-vdW-DF2": 5.1, "RPBE": 4.6}, "spread_in_decades": 1.8}, {"celsius": 500, "log10_per_second": {"r²SCAN+rVV10": 4.9, "HSE06-D3(BJ)": 4.6, "rev-vdW-DF2": 6.1, "RPBE": 5.7}, "spread_in_decades": 1.5}]}]}, "states": {"about": "All of these are r²SCAN+rVV10's, unless a key names another method. An atom's number is its place in the cell, and a bonded neighbour is any atom within about 1.3 times the sum of the covalent radii, which at a saddle can be a mere contact. Energies count from the surface before the step, with any arriving gas far away. An imaginary wavenumber is from DFT's curvature along a direction that the optimiser's model gave, so its size is a lower limit. Stiff vibrations are the harmonic ones above 1300 cm⁻¹, of the atoms around the reacting bonds alone. Bader's charges are left out where their basins were doubtful, and on a slab with covalent bonds between like atoms, where their signs can mislead. Löwdin's are on another scale, and are too positive by the electrons that their orbitals miss, as their mean shows. A slab's gap and edges are those of the whole thin slab at its k-points, surface states and underside included, so they aren't the material's own. Those points omit Γ, so they can overstate even the slab's gap, and serve only to compare states. Where a molecule has no bound empty level, its LUMO is a state of its box. The dipole is the whole cell's, and is positive where its positive end is on top.", "in_order": [{"state": "the surface before the step", "is": "a minimum", "bonded_neighbours_Å": {"Ge11": "Ge27 2.44, Ge23 2.44, Ge12 2.53", "Ge12": "Ge24 2.53, Ge28 2.53, Ge11 2.53"}, "loewdin_charges_e": {"Ge11": 0.2, "Ge12": -0.09, "mean of all atoms": 0.03}, "gap_eV": {"r²SCAN+rVV10": 0.72, "HSE06-D3(BJ)": 1.07}, "band_edges_from_the_vacuum_eV": {"r²SCAN+rVV10": {"highest_filled": -5.14, "lowest_empty": -4.41}, "HSE06-D3(BJ)": {"highest_filled": -5.23, "lowest_empty": -4.15}}, "dipole_e_Å": -0.1}, {"state": "the arriving gas", "is": "a molecule of H₂S", "lengths_Å": {"S145–H146": 1.34}, "stiff_vibrations_per_cm": [2704, 2718], "bonded_neighbours_Å": {"S145": "H146 1.34, H147 1.34", "H146": "S145 1.34"}, "loewdin_charges_e": {"S145": -0.18, "H146": 0.17, "mean of all atoms": 0.05}, "homo_lumo_gap_eV": {"r²SCAN+rVV10": 6.17, "HSE06-D3(BJ)": 6.45}}, {"state": "the adsorbed complex", "is": "a minimum off the path, the lowest that was found with the gas whole, which may lie at another site", "energy_eV": -0.79, "lengths_Å": {"S145–H146": 1.36, "S145–Ge16": 2.54, "H146–Ge16": 2.93}, "stiff_vibrations_per_cm": [2515, 2555], "bonded_neighbours_Å": {"Ge16": "Ge28 2.46, Ge32 2.47, Ge15 2.58, S145 2.54", "S145": "H147 1.35, H146 1.36, Ge16 2.54", "H146": "S145 1.36"}, "loewdin_charges_e": {"Ge16": 0.13, "S145": 0.12, "H146": 0.18, "mean of all atoms": 0.03}, "gap_eV": {"r²SCAN+rVV10": 0.73, "HSE06-D3(BJ)": 1.08}, "dipole_e_Å": 0.16, "other_bonds_since_the_reactants": "Ge16–S145 formed"}, {"state": "the path's start", "is": "a minimum", "energy_eV": -0.75, "lengths_Å": {"S145–Ge11": 2.54, "H146–Ge12": 3.4, "S145–H146": 1.35}}, {"state": "the saddle", "is": "a saddle", "energy_eV": -0.47, "lengths_Å": {"S145–Ge11": 2.42, "H146–Ge12": 1.89, "S145–H146": 1.64}, "angles_deg": {"H146–S145–Ge11": 75, "S145–H146–Ge12": 134}, "imaginary_wavenumber_per_cm": 786, "stiff_vibrations_per_cm": [2598], "bonded_neighbours_Å": {"Ge11": "S145 2.42, Ge23 2.45, Ge27 2.45, Ge12 2.52", "Ge12": "H146 1.89, Ge24 2.49, Ge28 2.49, Ge11 2.52", "S145": "H147 1.35, H146 1.64, Ge11 2.42", "H146": "S145 1.64, Ge12 1.89"}, "loewdin_charges_e": {"Ge11": 0.14, "Ge12": -0.09, "S145": -0.02, "H146": 0.09, "mean of all atoms": 0.03}, "gap_eV": {"r²SCAN+rVV10": 0.76, "HSE06-D3(BJ)": 1.11}, "dipole_e_Å": 0.01}, {"state": "the path's end", "is": "a minimum", "energy_eV": -1.73, "lengths_Å": {"S145–Ge11": 2.25, "H146–Ge12": 1.54, "S145–H146": 3.95}, "stiff_vibrations_per_cm": [2060, 2645], "bonded_neighbours_Å": {"Ge11": "S145 2.25, Ge27 2.46, Ge23 2.46, Ge12 2.51", "Ge12": "H146 1.54, Ge28 2.46, Ge24 2.46, Ge11 2.51", "S145": "H147 1.35, Ge11 2.25", "H146": "Ge12 1.54"}, "loewdin_charges_e": {"Ge11": 0.2, "Ge12": 0.1, "S145": -0.22, "H146": -0.01, "mean of all atoms": 0.03}, "gap_eV": {"r²SCAN+rVV10": 0.75, "HSE06-D3(BJ)": 1.1}, "dipole_e_Å": -0.17}]}, "structures": {"about": "Positions in Å of the reacting groups and the atoms that hold them, with the vacuum along +z. The slab is periodic in its plane, so two bonded atoms may be printed a cell apart. The minima and saddles are r²SCAN+rVV10's.", "the path's start": "Ge11 8.90 7.98 15.07; Ge12 11.37 7.99 15.76; Ge23 8.12 5.88 14.04; Ge24 11.90 6.15 14.11; Ge27 8.09 10.12 14.13; Ge28 11.90 9.86 14.13; S145 7.81 7.63 17.33; H146 8.91 7.78 18.09; H147 7.98 6.28 17.24", "the saddle": "Ge11 8.77 7.99 15.06; Ge12 11.24 8.00 15.53; Ge23 8.08 5.85 14.09; Ge24 11.92 6.08 14.10; Ge27 8.08 10.15 14.12; Ge28 11.92 9.93 14.11; S145 8.65 7.92 17.48; H146 10.25 7.96 17.13; H147 8.67 6.57 17.51", "the path's end": "Ge11 8.64 8.00 15.25; Ge12 11.15 8.00 15.33; Ge23 8.11 5.89 14.10; Ge24 11.90 6.03 14.07; Ge27 8.11 10.11 14.11; Ge28 11.90 9.97 14.07; S145 7.79 8.07 17.33; H146 11.70 8.00 16.77; H147 7.92 6.74 17.52"}, "run_times": ["relaxations with the learned potential PET-MAD and D3(BJ) (144 atoms): 27 s on 8 vCPUs (AMD EPYC).", "r²SCAN+rVV10 relaxation in our DFT code, with the learned potential PET-MAD choosing the steps, 4 runs (144 to 147 atoms): 69 to 208 s each on 16 vCPUs (AMD EPYC, Intel Xeon).", "r²SCAN+rVV10 single point in our DFT code, with a search for lower electronic states, 7 runs (144 to 147 atoms): 153 to 608 s each on 16 vCPUs (AMD EPYC, Intel Xeon).", "search for the step's paths with the learned potential PET-MAD and D3(BJ), 2 runs (147 to 161 atoms): 1,093 to 3,599 s each on 16 vCPUs (AMD EPYC).", "r²SCAN+rVV10 relaxation of a molecule in our DFT code, with the learned potential PET-MAD choosing the steps (3 atoms): 16 s on 8 vCPUs (AMD EPYC).", "r²SCAN+rVV10 single point of a molecule in our DFT code, with a search for lower electronic states (3 atoms): 17 s on 8 vCPUs (AMD EPYC).", "r²SCAN+rVV10 search for saddles and their ends in our DFT code, with the learned potential PET-MAD choosing the steps (147 atoms): 1,055 s on 16 vCPUs (AMD EPYC).", "rev-vdW-DF2 single point of a molecule in our DFT code, with a search for lower electronic states (3 atoms): 11 s on 8 vCPUs (AMD EPYC).", "RPBE single point of a molecule in our DFT code, with a search for lower electronic states (3 atoms): 8 s on 8 vCPUs (AMD EPYC).", "HSE06-D3(BJ) single point of a molecule in our DFT code, with a search for lower electronic states (3 atoms): 14 s on 8 vCPUs (AMD EPYC).", "rev-vdW-DF2 single point in our DFT code, with a search for lower electronic states (144 atoms): 121 s on 16 vCPUs (AMD EPYC).", "RPBE single point in our DFT code, with a search for lower electronic states (144 atoms): 123 s on 16 vCPUs (AMD EPYC).", "HSE06-D3(BJ) single point in our DFT code, with a search for lower electronic states (144 atoms): 33 s on one H200.", "rev-vdW-DF2 single points on 3 structures in our DFT code, with a search for lower electronic states (147 atoms): 623 s on 16 vCPUs (AMD EPYC).", "RPBE single points on 3 structures in our DFT code, with a search for lower electronic states (147 atoms): 809 s on 16 vCPUs (AMD EPYC 9755).", "HSE06-D3(BJ) single points on 3 structures in our DFT code, with a search for lower electronic states (147 atoms): 114 s on one H100.", "r²SCAN+rVV10 force constants by finite differences in our DFT code, 4 runs (144 to 147 atoms): 751 to 7,650 s each on 16 vCPUs (AMD EPYC, Intel Xeon).", "r²SCAN+rVV10 force constants by finite differences in our DFT code (3 atoms): 31 s on 8 vCPUs (AMD EPYC)."]}